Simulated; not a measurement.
{"series": "Capture at the (+3/+2) level of Ta_Hf in monoclinic HfO₂, alone and with a neighbouring defect", "what_changes": "the neighbour", "about": "These values are gathered from the members' own records, and the series may have further members that aren't given here. A pair of members is compared in the methods that have both. The methods disagree on it if two put it in opposite orders, each by more than any stated margin, and it's otherwise too close to tell if one is within that margin. Signs are counted likewise. A percentage is null where the mean size is within the margin. Agreement between methods doesn't show that they're right.", "quantities": [{"quantity": "the level above the valence band, in eV", "methods_and_checks": ["DFT, in supercells of 120 to 224 sites, with the screened hybrid HSE06, r²SCAN with 1/ε∞ of exact exchange (DD-r²SCAN), the middle-range hybrid HISS and plain r²SCAN. Each has its own band edges and its own curves, along the line between the two charges' minima. A small v is a vacancy. HSE06's levels passed their lab check, missing 55 measured ones, mostly in Si, Ge and GaN, by 0.13 eV on average (10% of the gap), while HISS's and r²SCAN's failed it. HSE06's differences within a host missed by 0.14 eV, nearly their own mean size, its only three in oxides were about 0.4 eV too shallow, and no gate oxide or silicon nitride was checked."], "members": [{"member": "Ta_Hf–N_i", "note": "Its own record has further notes.", "HSE06": 1.81, "DD-r²SCAN": 2.29, "HISS": 2.43, "r²SCAN": 0.98}, {"member": "S_O–Ta_Hf", "note": "It lies on site 2 of O's 2 kinds (3 Hf at a mean 2.08 Å in the crystal). +2 is never the stable charge. Its own record has further notes. In S_O–Ta_Hf(+3), S has left its site.", "HSE06": 2.29, "DD-r²SCAN": 2.63, "HISS": 2.89, "r²SCAN": 1.33}], "agreement": {"margin": 0.03, "all methods": {"on_each_member's_sign": {"agree": 2, "disagree": 0}, "on_each_pair's_order": {"agree": 1, "disagree": 0}}, "DD-r²SCAN against HSE06": {"on_each_member's_sign": {"agree": 2, "disagree": 0}, "on_each_pair's_order": {"agree": 1, "disagree": 0}, "mean_difference": 0.41, "mean_absolute_difference_as_percent_of_the_mean_size": 20.0, "mean_absolute_difference_in_changes_between_members_as_percent_of_their_mean_size": 29.2}, "HISS against HSE06": {"on_each_member's_sign": {"agree": 2, "disagree": 0}, "on_each_pair's_order": {"agree": 1, "disagree": 0}, "mean_difference": 0.61, "mean_absolute_difference_as_percent_of_the_mean_size": 29.8, "mean_absolute_difference_in_changes_between_members_as_percent_of_their_mean_size": 4.2}, "r²SCAN against HSE06": {"on_each_member's_sign": {"agree": 2, "disagree": 0}, "on_each_pair's_order": {"agree": 1, "disagree": 0}, "mean_difference": -0.895, "mean_absolute_difference_as_percent_of_the_mean_size": 43.7, "mean_absolute_difference_in_changes_between_members_as_percent_of_their_mean_size": 27.1}}}, {"quantity": "the mean of the two charges' relaxation energies, in eV", "methods_and_checks": ["DFT, in supercells of 120 to 224 sites, with the screened hybrid HSE06, r²SCAN with 1/ε∞ of exact exchange (DD-r²SCAN), the middle-range hybrid HISS and plain r²SCAN. Each has its own band edges and its own curves, along the line between the two charges' minima. A small v is a vacancy. These missed their lab check: 20 in HSE06, mostly in GaN, were too large by 0.17 eV on average (53% of their mean), as an offset and not a factor, though changes within a host were good to 28%."], "members": [{"member": "Ta_Hf–N_i", "note": "Its own record has further notes. r²SCAN's rests on an extended curve.", "HSE06": 1.93, "DD-r²SCAN": 2.01, "HISS": 2.05, "r²SCAN": 1.84}, {"member": "S_O–Ta_Hf", "note": "It lies on site 2 of O's 2 kinds (3 Hf at a mean 2.08 Å in the crystal). +2 is never the stable charge. Its own record has further notes. In S_O–Ta_Hf(+3), S has left its site.", "HSE06": 2.13, "DD-r²SCAN": 2.23, "HISS": 2.35, "r²SCAN": 1.93}], "agreement": {"margin": 0.03, "all methods": {"on_each_member's_sign": {"agree": 2, "disagree": 0}, "on_each_pair's_order": {"agree": 1, "disagree": 0}}, "DD-r²SCAN against HSE06": {"on_each_member's_sign": {"agree": 2, "disagree": 0}, "on_each_pair's_order": {"agree": 1, "disagree": 0}, "mean_difference": 0.09, "mean_absolute_difference_as_percent_of_the_mean_size": 4.4, "mean_absolute_difference_in_changes_between_members_as_percent_of_their_mean_size": 10.0}, "HISS against HSE06": {"on_each_member's_sign": {"agree": 2, "disagree": 0}, "on_each_pair's_order": {"agree": 1, "disagree": 0}, "mean_difference": 0.17, "mean_absolute_difference_as_percent_of_the_mean_size": 8.4, "mean_absolute_difference_in_changes_between_members_as_percent_of_their_mean_size": 50.0}, "r²SCAN against HSE06": {"on_each_member's_sign": {"agree": 2, "disagree": 0}, "on_each_pair's_order": {"agree": 1, "disagree": 0}, "mean_difference": -0.145, "mean_absolute_difference_as_percent_of_the_mean_size": 7.1, "mean_absolute_difference_in_changes_between_members_as_percent_of_their_mean_size": 55.0}}}, {"quantity": "the classical barrier to capturing a hole, in eV, where the level is in the gap and the curves give one under 2.5", "methods_and_checks": ["DFT, in supercells of 120 to 224 sites, with the screened hybrid HSE06, r²SCAN with 1/ε∞ of exact exchange (DD-r²SCAN), the middle-range hybrid HISS and plain r²SCAN. Each has its own band edges and its own curves, along the line between the two charges' minima. A small v is a vacancy. These missed their lab check: half of 16 in HSE06 were 0.12 to 2.3 eV where the measured activation energy is under 0.09, so a high one doesn't show that the real capture is slow."], "members": [{"member": "Ta_Hf–N_i", "note": "Its own record has further notes. r²SCAN's rests on an extended curve.", "HSE06": 0.0, "DD-r²SCAN": 0.03, "HISS": 0.03}, {"member": "S_O–Ta_Hf", "note": "It lies on site 2 of O's 2 kinds (3 Hf at a mean 2.08 Å in the crystal). +2 is never the stable charge. Its own record has further notes. In S_O–Ta_Hf(+3), S has left its site.", "HSE06": 0.0, "DD-r²SCAN": 0.0, "HISS": 0.0}]}]}